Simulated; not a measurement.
{"what": "Modifying a surface, as before an etch: N replaced by 2 O, on bare TiN(100)", "coverage": "2 exchanges in the cell, which is 2.8 per nm², or 1/4 for each (1×1) cell of the unreconstructed face", "series": "The coverage changes, through 1, 2, 4, 6 and 8 in the cell.", "method": "Plane-wave PAW DFT in our DFT code, with a smooth cutoff centred on 570 eV, a shifted 4×4 mesh, a dipole correction, and Gaussian smearing of 0.2 eV, extrapolated to zero. Slabs and gases were relaxed in r²SCAN+rVV10. RPBE and rev-vdW-DF2 are single points on the r²SCAN+rVV10 structures and lattice, and of those only rev-vdW-DF2 has dispersion. The cell keeps the untreated lattice, so a modified layer can be strained. Energies have no zero-point, thermal or spin–orbit terms, and none is a barrier. Each slab's energy had a search for lower electronic states, spin-polarised ones included. Each gas is the lowest of a few shapes, in each functional's own lowest spin, which needn't be the measured ground state.", "starting_surface": "Ti₃₂N₃₂, over 71.4 Å². The slab was cut from the bulk crystal, with 4 atomic layers. The lowest 2 are held at the bulk's places.", "search": "Basin hopping with short anneals, on the learned potentials PET-MAD-XS and PET-MAD-S (1.6), which have no spin, tried 5,909 structures, with the added atoms on the surface, in its bonds and beneath it. From the lowest, 200 more were tried on another learned potential. The lowest structures on like materials and at a neighbouring coverage (after a further search) were also tried here, first on a learned potential. The surface's own atoms could move, but none was added or lost beyond the exchange, which fixes only the net composition. A structure didn't count if a molecule had come off, if two like added atoms had bonded, if one lay among the held atoms, or if it stood over 6 Å above the starting top. DFT calculated 19 of them and relaxed 3, with PET-MAD-S choosing the optimiser's steps. DFT ranked them without spin, apart from the few that had a search for lower states, and then tried 16 of the others again with spin. The lowest in this cell needn't be the real surface's form, nor one that it can reach.", "known_errors": "This surface's values haven't been checked against measurements. On elemental metals, r²SCAN+rVV10 overbound 14 measured adatoms by a mean 12% of their bonds (0.41 eV), and RPBE erred by 5%. Against nine measured enthalpies of reactions among main-group gases, the bare electronic energies were off by a mean 2% (0.16 eV) in r²SCAN+rVV10, 8% in RPBE, 5% in rev-vdW-DF2 and 2% in HSE06. Against four of tungsten's fluorides, which also lack spin–orbit coupling, r²SCAN+rVV10 overbound by a mean 7% (0.9 eV). Removal energies haven't been checked against measurements, and aren't etch rates. They can jump by several eV between coverages, with how well the hole heals. Of about 1,600 whose remaining atoms another calculation also reached, a fifth were over 10% lower with the rest in its lowest known form. RPBE's removal energies can be far below the others'. In one test each on Si, TiN and HfO₂, relaxing the slabs in RPBE at its own volume raised them by 1, 5 and 19% (up to 0.65 eV), which closed under a fifth of that difference. A second search, twice as hard and from another seed, ended over 0.05 eV a cell above or below the first in 3 of 78 plain overlayers, and in 33 of 76 rebuilt layers. Those 33 differed by a median 3% of the mean reaction energy (0.04 eV), and four by over 10%. On the same structures and one k-point, VASP differed from our DFT code by a mean 0.7% in both 173 reaction energies (0.01 eV) and 100 removal energies (0.03 eV). Lower structures can still have been missed. A rebuilt layer's shift of levels depends on the structure that its search ended in, which all the methods share. In 76 such layers a second search moved it by a mean 22% (0.24 eV) in r²SCAN+rVV10, and by up to 2 eV, with a change of sign. It moved 78 plain overlayers' shifts by a mean 4%, and seven of those by 0.05 to 0.5 eV. We relaxed six structures on this face again in r²SCAN+rVV10, on a slab with two more free layers. That raised their mean reaction energies by 1 to 5% (0.05 to 0.13 eV), and moved their changes of the work function by at most 4%.", "lowest_structure_in_r²SCAN+rVV10": "Back bonds broken in the cell, besides those of the atoms that were exchanged: 2. Added atoms that lie beneath a neighbour: 0.", "reaction_energies_eV (negative is downhill)": [{"reaction": "N(surface) + 2 H₂O(g) → 2 O(surface) + NH₃(g) + 1/2 H₂(g)", "mean_from_the_starting_surface": {"r²SCAN+rVV10": -1.6, "RPBE": -1.25, "rev-vdW-DF2": -1.37}, "methods_on_its_sign": "they agree", "mean_from_1_to_2_in_the_cell": {"r²SCAN+rVV10": -1.62, "RPBE": -1.26, "rev-vdW-DF2": -1.39}}, {"reaction": "N(surface) + O₂(g) → 2 O(surface) + 1/2 N₂(g)", "mean_from_the_starting_surface": {"r²SCAN+rVV10": -5.57, "RPBE": -5.17, "rev-vdW-DF2": -5.38}, "methods_on_its_sign": "they agree"}], "taking_off_an_atom": {"about": "The energy to take one atom of the surface into the gas, alone or with ligands from within 5 Å. PET-MAD-S ranked up to 12 unlike atoms that have enough within that reach, mostly with only their own and the nearest others, and DFT relaxed what the easiest of those left behind. That had no further search, so each value is an upper bound on its reaction's energy in this cell. A lone atom was taken from a modified site. Bonds and moves are net changes, since a like atom can drop into the hole. Only these products were tried.", "from_this_surface": [{"leaves_as": "TiO(g)", "its_unpaired_electrons_in_r²SCAN+rVV10": 2, "energy_eV": {"r²SCAN+rVV10": 6.28, "RPBE": 5.21, "rev-vdW-DF2": 6.25}, "methods_on_the_sign": "they agree", "bonds_cut": {"Ti–N": 2, "Ti–O": 2}, "its_ligands": "It had 1 of its 1 ligand already.", "atoms_tried": 3, "largest_move_of_the_rest_Å": 0.16}, {"leaves_as": "TiO₂(g)", "its_unpaired_electrons_in_r²SCAN+rVV10": 0, "energy_eV": {"r²SCAN+rVV10": 6.24, "RPBE": 4.7, "rev-vdW-DF2": 5.7}, "methods_on_the_sign": "they agree", "bonds_cut": {"Ti–N": 2, "Ti–O": 3}, "net_bonds_gained_by_the_rest": {"Ti–N": 1}, "its_ligands": "It had 2 of its 2 ligands, but by the net change it left 1 of those behind, and took 1 from other atoms.", "atoms_tried": 3, "largest_move_of_the_rest_Å": 0.61}, {"leaves_as": "NO(g)", "its_unpaired_electrons_in_r²SCAN+rVV10": 1, "energy_eV": {"r²SCAN+rVV10": 8.22, "RPBE": 6.83, "rev-vdW-DF2": 7.6}, "methods_on_the_sign": "they agree", "bonds_cut": {"Ti–N": 5, "Ti–O": 1}, "net_bonds_gained_by_the_rest": {"Ti–N": 1}, "its_ligands": "It had none of its 1 ligand, and took 1 from other atoms.", "atoms_tried": 2, "largest_move_of_the_rest_Å": 0.59}], "from_the_starting_surface": [{"leaves_as": "Ti(g)", "its_unpaired_electrons_in_r²SCAN+rVV10": 4, "energy_eV": {"r²SCAN+rVV10": 8.52, "RPBE": 8.07, "rev-vdW-DF2": 9.17}, "methods_on_the_sign": "they agree", "bonds_cut": {"Ti–N": 5}, "atoms_tried": 1, "largest_move_of_the_rest_Å": 0.13}]}, "the_modified_layer": {"about": "All in r²SCAN+rVV10, as means over each group. For the surface's own atoms, two numbers are the values before and after the modification. Bonds are judged by distance. A back bond joins two of the starting surface's atoms, other than H and terminal groups, and counts as broken once it's 25% longer or another atom has gone into it. ICOHP (more negative for a stronger covalent bond, and not a bond energy) and the bond order ICOBI come from our DFT code's own, still provisional projection, and compare only between bonds of the same elements. Bader's charges are left out where their basins are in doubt. Löwdin's depend on the projection, and show only trends.", "added_atoms": [{"atoms": "2 O, bonded to 1 Ti", "height_over_those_Å": 1.62, "Bader_charge_e": -0.89, "Löwdin_charge_e": -0.48, "O–Ti": {"length_Å": 1.618, "ICOHP_eV": -11.19, "ICOBI": 2.11}}, {"atoms": "2 O, bonded to 5 Ti", "height_over_those_Å": 0.27, "Bader_charge_e": -1.4, "Löwdin_charge_e": -0.83, "O–Ti": {"length_Å": 2.183, "range_Å": [2.14, 2.22], "ICOHP_eV": -2.46, "ICOBI": 0.34}}], "lowest_and_highest_added_atom_over_the_starting_top_Å": [-0.06, 2.05], "mean_distance_to_the_nearest_like_added_atom_Å": {"O": 2.98}, "the_surface's_atoms": [{"atoms": "6 Ti, bonded to 1 O of the added atoms", "rise_Å": -0.01, "Bader_charge_e": [1.82, 1.84], "change_of_Löwdin_charge_e": 0.04, "back_bonds_an_atom": {"before": 5.3, "kept": 4.3, "lost_in_the_exchange": 1.0}, "kept_back_bonds": {"to": "N", "length_Å": [2.095, 2.077], "ICOHP_eV": [-3.38, -3.57], "ICOBI": [0.524, 0.565]}}, {"atoms": "2 Ti, bonded to 3 O of the added atoms", "rise_Å": 0.59, "Bader_charge_e": [1.84, 2.05], "change_of_Löwdin_charge_e": 0.19, "back_bonds_an_atom": {"before": 5.0, "kept": 2.0, "broken": 1.0, "lost_in_the_exchange": 2.0}, "kept_back_bonds": {"to": "N", "length_Å": [2.117, 2.167], "ICOHP_eV": [-3.39, -2.91], "ICOBI": [0.551, 0.449]}}], "broken_back_bonds_in_the_cell": 2}, "levels_eV": {"work_function_before_and_after": {"r²SCAN+rVV10": [2.8, 5.08], "RPBE": [2.63, 4.88], "rev-vdW-DF2": [3.19, 5.32]}, "its_change": {"r²SCAN+rVV10": 2.28, "RPBE": 2.24, "rev-vdW-DF2": 2.13}}, "other_structures": {"others_that_r²SCAN+rVV10_relaxed_to_within_0.01_to_0.2_eV_a_cell": 1, "some_with_other_sites_or_bonds (which needn't be the next lowest)": [{"r²SCAN+rVV10_energy_above_this_one_eV_a_cell": 1.07, "added_atoms": "2 O bonded to 1 Ti; 2 O bonded to 5 Ti. Broken bonds of the surface's own: 0."}]}, "structure": {"about": "Relaxed in r²SCAN+rVV10, in Cartesian Å, and without its 32 deepest atoms.", "cell": [[8.449, 0.0, 0.0], [0.0, 8.449, 0.0], [0.0, 0.0, 26.0]], "added": ["O 2.12 6.34 10.43", "O 6.34 6.34 10.43", "O 0.00 6.34 8.32", "O 4.22 6.34 8.32"], "others": ["Ti 2.11 6.34 8.81", "Ti 6.34 6.34 8.81", "N 4.22 2.11 8.40", "N 8.45 2.11 8.40", "N 2.11 4.22 8.34", "N 6.34 4.22 8.34", "N 2.11 0.00 8.34", "N 6.34 0.00 8.34", "Ti 8.45 0.11 8.23", "Ti 4.22 0.11 8.23", "Ti 8.45 4.12 8.23", "Ti 4.22 4.12 8.23", "Ti 2.11 2.11 8.22", "Ti 6.34 2.11 8.22", "N 2.11 2.11 6.24", "N 6.34 2.11 6.24", "N 0.00 0.00 6.24", "N 4.22 4.22 6.24", "N 0.00 4.22 6.24", "N 4.22 0.00 6.24", "N 2.11 6.34 6.24", "N 6.34 6.34 6.24", "Ti 4.22 2.11 6.23", "Ti 8.45 2.11 6.23", "Ti 6.34 4.31 6.22", "Ti 2.11 4.31 6.22", "Ti 6.34 8.37 6.22", "Ti 2.11 8.37 6.22", "Ti 0.00 6.34 6.18", "Ti 4.22 6.34 6.18"]}, "run_times": ["r²SCAN+rVV10 relaxation of the starting surface in our DFT code, with other functionals' single points (64 atoms): 906 s on 16 vCPUs (AMD EPYC).", "r²SCAN+rVV10 relaxations of a gas in our DFT code, with other functionals' single points, 9 runs (1 to 4 atoms): 29 to 1,124 s each on 8 vCPUs (AMD EPYC).", "relaxations with the treatment undone, on the learned potential PET-MAD-S (1.6): 124 s on 32 vCPUs (AMD EPYC).", "r²SCAN+rVV10 relaxations of the surfaces that products leave behind, in our DFT code, with other functionals' single points, 2 runs (63 to 64 atoms): 399 to 3,388 s each on 32 vCPUs (AMD EPYC, Intel Xeon).", "basin hopping on the learned potentials PET-MAD-XS and PET-MAD-S (1.6), 3 runs (66 atoms): 733 to 1,051 s each on 16 vCPUs (AMD EPYC, Intel Xeon).", "random changes to structures, with no calculation: 8 s on 4 vCPUs (AMD EPYC).", "relaxations with a learned potential, and not DFT, 4 runs (66 atoms): 1 to 21 s each on one shared H100.", "r²SCAN+rVV10 relaxations of a coverage's candidates in our DFT code, with other functionals' single points, 2 runs (66 atoms): 1,158 to 2,491 s each on 32 vCPUs (AMD EPYC, Intel Xeon).", "a look for atoms to remove, on the learned potential PET-MAD-S (1.6): 33 s on 32 vCPUs (AMD EPYC 9755)."]}